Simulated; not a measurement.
{"formula": "CrZn2", "space_group": "C2/m", "property": "relaxed structure and formation energy", "method": {"name": "r²SCAN", "program": "dft", "known_error": "On magnetic metals in our tests, it missed measured formation enthalpies by 0.08 eV per atom and volumes by 2% on average. Its competing phases and elements may have used any of our builds. Put on one zero, their energies agreed within 0.13 meV per atom in nine of ten, but about one magnetic run in fifty ended in another state."}, "notes": ["A learned potential took the relaxation's first steps, and DFT finished it. No distortion of lower symmetry was looked for, except any that an order of spins or orbitals brings, so the crystal may be unstable against one.", "The hull is built from a list of measured and predicted phases of these elements, in the same method. Most of those were relaxed by a learned potential and then loosely by DFT, which in a few left the potential's cell as it was.", "In our tests the cohesive energies of 22 transition metals missed by 0.4 eV per atom on average, and a compound carries its elements' errors in proportion.", "The states at the Fermi level are averaged over about 0.1 eV.", "A label such as Zn1 counts that element's sites, in the structure's order.", "The formation energy is relative to antiferromagnetic bcc Cr and hcp Zn.", "r²SCAN puts the magnetic metals Cr, Fe and Co too low in energy beside many of their compounds, so one that has been made can seem unstable, most of all where that element is among its competing phases. In our tests, the formation energies of CoSb, Co₂P, Zr₂Co, HfCo₂, FeGe, FeSi and Cr₃Si lay about 0.1 to 0.2 eV per atom above measured ones, but those of Pt's alloys with Cr or Fe (CrPt₃, FePt, FePt₃ and Fe₃Pt) lay about as far below.", "r²SCAN can give a metal moments that are too large, or that the real one lacks, and can choose the wrong order.", "r²SCAN's large moments on Cr made several metals' volumes over 5% too large in our tests."], "caution": "Some of these results are doubtful; see the notes after them.", "values": {"formation_energy_eV_per_atom": -0.013, "energy_above_hull_meV_per_atom": 101, "cohesive_energy_eV_per_atom": 2.16, "band_gap_eV": 0.0, "states_at_fermi_level_per_eV_per_atom": 0.29, "unenhanced_sommerfeld_coefficient_mJ_per_K2_per_mol_of_atoms": 0.68, "density_g_per_cm3": 7.11, "volume_Å3_per_atom": 14.23, "magnetic_order": "antiferromagnetic", "kind_of_order_is_decided_in_this_method": true, "net_moment_μB_per_formula_unit": 0.0, "dimensions_of_bonding": 3, "is_polar": false, "nearest_neighbours_Å": {"Cr–Cr": 2.64, "Zn–Zn": 2.67, "Cr–Zn": 2.68}, "neighbours": {"Cr": "2 Cr at 2.64 Å and 10 Zn at 2.68 to 2.78 Å [cuboctahedron]", "Zn1": "6 Cr (4 at 2.68 and 2 at 2.75 Å) and 6 Zn (4 at 2.72 and 2 at 2.74 Å) [cuboctahedron]", "Zn2": "8 Zn (4 at 2.67, 2 at 2.74 and 2 at 2.79 Å) and 4 Cr at 2.76 Å [cuboctahedron]", "Zn3": "7 Zn at 2.67 to 2.79 Å and 5 Cr at 2.71 to 2.78 Å [cuboctahedron]"}, "lowest_mixture_of_other_formulas": [{"formula": "CrZn3", "space_group": "Pm-3m", "share_of_atoms": 0.889, "formation_energy_eV_per_atom": -0.018, "structure_is_from": "the Materials Project"}, {"formula": "Cr", "share_of_atoms": 0.111}], "energy_above_that_mixture_meV_per_atom": 3}, "structure": {"cell": {"a": 8.706, "b": 3.748, "c": 5.481, "beta": 107.26}, "sites": [["Cr", "4i", 0.3306, 0, 0.1554], ["Zn", "2a", 0, 0, 0], ["Zn", "2c", 0, 0, 0.5], ["Zn", "4i", 0.3353, 0, 0.6632]], "relaxed_in": "r²SCAN", "before_relaxation": {"source": "a calculated one from the Alexandria database", "space_group": "C2/m", "cell": {"a": 9.1, "b": 3.434, "c": 5.797, "beta": 109.96}, "sites": [["Cr", "4i", 0.3251, 0, 0.1457], ["Zn", "2a", 0, 0, 0], ["Zn", "2c", 0, 0, 0.5], ["Zn", "4i", 0.3341, 0, 0.6659]]}}, "notes_on_the_results": {"notes": ["The crystal lies 101 meV per atom above another structure of this formula, one built by analogy with a form of CrBe₂, in space group P6_3/mmc. That structure has a formation energy of −0.114 eV per atom and 14.2 Å³ per atom, and is listed with 12 atoms in its primitive cell. On its own mesh of k-points, that structure's gap is zero in r²SCAN."]}, "run_times": {"relaxation_and_ground_state": ["The learned potential PET-OMat, first guess at the structure, which DFT may not use (6 atoms): 11 s on 4 vCPUs (AMD EPYC).", "r²SCAN single point, 11 runs (6 atoms, spin-polarised): from 8 s (108 k-points) to 18 s (392 k-points, light settings) on 4 vCPUs (AMD EPYC), summing to 2.6 min.", "r²SCAN single point, 20 runs (spin-polarised): from 5 s (12 atoms, 200 k-points, light settings) to 17 s (12 atoms, 540 k-points) on 16 vCPUs, summing to 2.8 min.", "r²SCAN relaxation, 7 runs (spin-polarised): from 11 s (12 atoms, 240 k-points, 2 steps) to 37 s (12 atoms, 240 k-points, 11 steps) on 16 vCPUs (AMD EPYC), summing to 2.6 min.", "r²SCAN single point with band energies (12 atoms, 540 k-points, bands at 314 k-points, spin-polarised): 37 s on 16 vCPUs (AMD EPYC).", "Together these used 1.8 vCPU-hours."]}}